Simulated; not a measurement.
{"formula": "Tb2GeTaN5", "space_group": "Cmc2_1", "property": "effective masses", "method": {"name": "r²SCAN without spin–orbit coupling or phonons, as the bare bands' conductivity masses, averaged over each edge's carriers at 300 K", "program": "Our DFT code and BoltzTraP2 26.3.1"}, "notes": ["A carrier's mass is the harmonic mean over directions.", "The distance to the next band is the least at one k-point, among the states within 0.1 eV of the edge.", "Spin–orbit coupling on its heavy atoms can change the masses markedly.", "Real 4f levels, which are left out, can lie within the gap, and then take the place of a band edge.", "Coordinates of k are in the reciprocal axes of the conventional cell.", "The remaining notes are on the crystal's structure and ground state.", "Tb is calculated as trivalent, with its 4f electrons held in the core, so their moment and levels are left out. Its PAW file is pslibrary's, regenerated with an added f projector that was set by agreement with VASP.", "The ground state's values with spin–orbit coupling are our DFT code's without it, plus the changes that VASP finds in r²SCAN, since our DFT code can't add it with our PAW files that hold 4f electrons in the core."], "caution": "Some of these results are doubtful; see the notes after them.", "structure": {"cell": {"a": 3.165, "b": 13.633, "c": 10.131}, "sites": [["Tb", "4a", 0, 0.1171, 0], ["Tb", "4a", 0, 0.1302, 0.4295], ["Ge", "4a", 0, 0.4922, 0.2379], ["Ta", "4a", 0, 0.224, 0.7065], ["N", "4a", 0, 0.0574, 0.6656], ["N", "4a", 0, 0.2858, 0.0695], ["N", "4a", 0, 0.2972, 0.3413], ["N", "4a", 0, 0.3695, 0.7031], ["N", "4a", 0, 0.4999, 0.4199]], "relaxed_in": "r²SCAN", "starting_structure": "a calculated one from the Alexandria database"}, "values": {"electron_mass_mₑ": 0.4, "electron_masses_by_direction_mₑ": {"along a": 0.19, "along c": 0.71, "along b": 1.0}, "electron_density_of_states_mass_mₑ": 0.5, "effective_density_of_conduction_states_at_300_K_per_cm3": 8.8e+18, "conduction_bottom_at": "zone-boundary point k = (0, 1, 0)", "distance_to_the_next_conduction_band_eV": 1.08, "hole_mass_mₑ": 0.89, "hole_masses_by_direction_mₑ": {"along c": 0.62, "along a": 0.85, "along b": 1.7}, "hole_density_of_states_mass_mₑ": 0.92, "effective_density_of_valence_states_at_300_K_per_cm3": 2.2e+19, "valence_top_at": "Γ", "distance_to_the_next_valence_band_eV": 0.03}, "ground_state": {"method": "r²SCAN", "program": "our DFT code", "energy_above_hull_meV_per_atom": 0, "magnetic_order_without_4f_moments": "none"}, "notes_on_the_results": {"notes": ["The gap of these bands, 0.57 eV, is well under HSE06's with spin–orbit coupling, 1.06, so a light band's mass is probably too light.", "The remaining notes are on the crystal's structure and ground state.", "At its size, the gap in r²SCAN is typically 20 to 40% too narrow, by our tests, and can be under half the real one."], "on_the_method": {"known_error": "These bands' gap is far from HSE06's, which our tests don't cover, and a light band's mass can then be off by a factor of two or more."}}, "run_times": {"this_property": ["Our DFT code, r²SCAN single point with band energies, 6 runs (18 atoms, 120 k-points): from 10 s (bands at 241 k-points) to 64 s (bands at 320 k-points) on 16 vCPUs, summing to 2.4 min.", "BoltzTraP2, band interpolation and Boltzmann transport (18 atoms, 3 bands, 644 irreducible k-points): 17 s on 4 vCPUs (Intel Xeon).", "Together these used 39 vCPU-minutes."]}}